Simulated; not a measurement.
{"formula": "K2IrBr2Cl4", "space_group": "I4/mmm", "property": "magnetocrystalline anisotropy and orbital moments", "method": {"name": "r²SCAN with spin–orbit coupling, by second variation with a local stand-in for r²SCAN's exchange–correlation kernel in the spins' response", "program": "dft", "known_error": "On 20 ferromagnetic metals in our tests, given their measured structures and orders, it had the measured easy direction for 15 and the anisotropy constant within a factor of two for 10, but another order can reverse its sign."}, "notes": ["These values belong to the calculated collinear order, which may well not be the real one, and another order would have others.", "The finest k-mesh has 1,728 points, with 134 empty bands and a smearing of 0.1 eV.", "The remaining notes are on the crystal's structure and ground state.", "Without a U, r²SCAN+rVV10 can turn an insulating oxide or halide with moments into a metal.", "r²SCAN+rVV10 can give a metal moments that are too large, or that the real one lacks, and can choose the wrong order."], "caution": "The crystal's structure or ground state is in some doubt; see the notes after the results.", "structure": {"cell": {"a": 6.923, "c": 9.828}, "sites": [["K", "4d", 0, 0.5, 0.25], ["Ir", "2a", 0, 0, 0], ["Br", "4e", 0, 0, 0.2508], ["Cl", "8h", 0.2376, 0.2376, 0]], "relaxed_in": "r²SCAN+rVV10", "starting_structure": "a calculated one from the Alexandria database"}, "values": {"anisotropy_constant_MJ_per_m3": null}, "ground_state": {"method": "r²SCAN+rVV10", "program": "dft", "energy_above_hull_meV_per_atom": 7, "magnetic_order": "ferromagnetic"}, "notes_on_the_results": {"notes": ["None of the figures below is given as a value, since it is an oxide or a halide that comes out as a metal, which is often false and then spoils the anisotropy.", "Spin–orbit coupling is added to the collinear state by second variation. In r²SCAN the spin moments within atomic spheres are Ir 0.51, Br 0.05, Cl 0.05 μB.", "The spins come out lying in the plane at right angles to c. Along c they cost 8.21 meV per magnetic atom more, so K = −5.59 MJ/m³, to within about 0.89 from the k-points and their smearing. Within the plane, [110] is easier than a by 1.42 meV per magnetic atom.", "Orbital moments within atomic spheres, in second variation, with the spins along c and then along [110], and positive where parallel to the atom's spin: Ir 0.233 and 0.285; Br 0.036 and 0.005; Cl 0.004 and 0.019 μB.", "The remaining notes are on the crystal's structure and ground state.", "The Ir ions lie on a symmetry axis and, by a rough count from the net moment, may have their d level partly filled. Uniform strains that split it led to no clearly lower state, but no run started from a Jahn–Teller distortion that alternates from ion to ion. So r²SCAN+rVV10 could have missed a gap that needs such a distortion, or an order of the orbitals or charges.", "The moments vanish in a run with spin–orbit coupling, so the magnetic order that is given may exist only without it."]}, "run_times": {"this_property": ["r²SCAN single point with force-theorem magnetic anisotropy (9 atoms, 6×6×6 k-mesh, spin-polarised): 97 s on 4 vCPUs (Intel Xeon).", "r²SCAN single point with force-theorem magnetic anisotropy (9 atoms, 6×6×6 k-mesh, 12×12×12 k-mesh for the non-self-consistent bands, spin-polarised): 94 s on 16 vCPUs (Intel Xeon).", "pymatgen, Ewald sums of magnetic dipoles: 2 s on 4 vCPUs (AMD EPYC).", "Together these used 32 vCPU-minutes."]}}